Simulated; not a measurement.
{"formula": "ZnSe2O5", "space_group": "Pbcn", "property": "lattice thermal conductivity", "of": {"temperature_K": 300}, "method": {"name": "the phonons' Boltzmann equation with three-phonon, four-phonon and isotope scattering, and wave-like tunnelling between branches, on forces from r²SCAN", "program": "The DFT code, phono3py 4.13 and FourPhonon 1.3, with our own scripts for the force constants", "known_error": "In our test of r²SCAN near 300 K on 44 crystals that are bonded in three dimensions, it lay typically 13% above single crystals' measured values and 50% above polycrystals', and one in ten was off by a factor of 2."}, "notes": ["The crystal is taken as perfectly ordered, and any mixing of its elements on one kind of site, as in a solid solution, would usually lower the conductivity, and greatly if their masses differ widely.", "The conductivity is a mean over directions, for the perfect lattice as it is at 0 K, whether or not that survives to this temperature.", "The force constants were fitted to the forces in 46 randomly displaced supercells, with Born charges found by perturbation theory with r²SCAN.", "The strongest bonds set the cubic forces' share, which says little of a loosely held atom.", "The carriers' medians are weighted by the heat that each mode carries, and that of the free path needn't be the product of the other two. These medians follow whichever modes still carry the heat, so more scattering can raise them.", "Branches are counted from the lowest at each wavevector.", "The phonons' mesh has 147 wavevectors, and a listed mode's share of the heat is that of all its equivalent wavevectors together. The modes nearest Γ also stand for the longer waves that the mesh misses, so their shares, and those of the lowest frequencies, depend on the mesh.", "Tunnelling between branches is in the conductivity, and is left out of the shares of the heat and of the medians.", "The grains' walls are taken to scatter every phonon. The values by axis within one grain have the bulk crystal's tunnelling.", "An element's sites are numbered in the order in which the structure lists them.", "Wavevectors q are in the reciprocal axes of the conventional cell.", "The remaining notes are on the crystal's structure and ground state.", "The gap in r²SCAN is typically 20 to 30% too narrow, by our tests."], "values": {"conductivity_W_per_m_K": 2.0, "conductivity_by_axis_W_per_m_K": {"a": 2.3, "b": 1.6, "c": 2.1}, "isotopically_pure_conductivity_W_per_m_K": 2.0, "conductivity_in_100_nm_grains_W_per_m_K": 1.7, "conductivity_by_axis_within_one_100_nm_grain_W_per_m_K": {"a": 1.9, "b": 1.4, "c": 1.7}, "frequency_below_which_heat_is_carried_in_100_nm_grains_cm-1": {"50%": 55, "90%": 188}, "percent_of_heat_by_the_lowest_three_branches_in_100_nm_grains": 55, "lattice_thermal_diffusivity_mm2_per_s": 0.83, "isochoric_heat_capacity_MJ_per_m3_K": 2.4, "heat_carriers": {"median_free_path_nm": 16, "median_speed_km_per_s": 2.1, "median_lifetime_ps": 6.7, "percent_of_heat_capacity_that_carries_half_the_heat": 0.78}, "frequency_below_which_heat_is_carried_cm-1": {"50%": 47, "90%": 163}, "percent_of_heat_by_frequency_cm-1": {"0 to 50": 52, "50 to 100": 29, "100 to 150": 8, "150 to 200": 4, "200 to 250": 1, "250 to 300": 0, "300 to 350": 0, "350 to 400": 1, "over 400": 4}, "percent_of_heat_by_branch": {"1": 25, "2": 20, "3": 17, "4": 3, "5": 8, "6": 3, "7 to 96": 24}, "modes_that_carry_the_most_heat": [{"branch": 3, "at": "q = (1/7, 0, 0)", "equivalent_wavevectors": 2, "frequency_cm-1": 34, "speed_km_per_s": 4.6, "lifetime_ps": 23, "percent_of_heat": 5.7}, {"branch": 3, "at": "q = (0, 0, 1/7)", "equivalent_wavevectors": 2, "frequency_cm-1": 33, "speed_km_per_s": 3.9, "lifetime_ps": 24, "percent_of_heat": 5.0}, {"branch": 1, "at": "q = (1/7, 0, 1/7)", "equivalent_wavevectors": 4, "frequency_cm-1": 22, "speed_km_per_s": 2.1, "lifetime_ps": 44, "percent_of_heat": 4.5}, {"branch": 5, "at": "q = (0, 1/3, 0)", "equivalent_wavevectors": 2, "frequency_cm-1": 53, "speed_km_per_s": 4.6, "lifetime_ps": 6.9, "percent_of_heat": 3.0}, {"branch": 5, "at": "q = (1/7, 1/3, 0)", "equivalent_wavevectors": 4, "frequency_cm-1": 62, "speed_km_per_s": 4.0, "lifetime_ps": 5.1, "percent_of_heat": 2.5}, {"branch": 2, "at": "q = (1/7, 1/3, 0)", "equivalent_wavevectors": 4, "frequency_cm-1": 34, "speed_km_per_s": 2.4, "lifetime_ps": 12, "percent_of_heat": 2.2}, {"branch": 1, "at": "q = (1/7, 1/3, 1/7)", "equivalent_wavevectors": 8, "frequency_cm-1": 33, "speed_km_per_s": 2.1, "lifetime_ps": 9.4, "percent_of_heat": 2.2}, {"branch": 2, "at": "q = (0, 0, 1/7)", "equivalent_wavevectors": 2, "frequency_cm-1": 23, "speed_km_per_s": 2.8, "lifetime_ps": 19, "percent_of_heat": 2.0}], "heat_capacity_weighted_anharmonic_linewidth_percent_of_frequency": 3.5, "cubic_forces_at_classical_thermal_displacements_percent_of_harmonic": 16, "four_phonon_percent_of_heat_carrying_phonons_scattering": 10, "tunnelling_percent_of_conductivity": 22}, "structure": {"cell": {"a": 6.801, "b": 10.436, "c": 6.055}, "sites": [["Zn", "4c", 0, 0.0597, 0.25], ["Se", "8d", 0.1319, 0.3453, 0.0296], ["O", "4c", 0, 0.4309, 0.25], ["O", "8d", 0.1579, 0.0668, 0.5448], ["O", "8d", 0.1951, 0.2097, 0.1569]], "relaxed_in": "r²SCAN", "starting_structure": "a calculated one from the Materials Project"}, "ground_state": {"method": "r²SCAN", "program": "dft", "energy_above_hull_meV_per_atom": 0, "magnetic_order": "none"}, "notes_on_the_results": {"notes": ["The conductivity would be 9% higher without four-phonon scattering, and unchanged in the relaxation-time approximation.", "Our own correction for the longest sound waves, which phono3py's mesh samples poorly, gives 13% of the conductivity.", "Tunnelling isn't calculated again for the mean values without four-phonon scattering, with one isotope of each element and in grains, but is held at 0.44 W/(m K).", "By the fitted force constants, the lowest optical mode at Γ is 52 cm⁻¹, with 60% of its kinetic energy on Se, 27% on O (14% on O1) and 12% on Zn; and the lowest mode of the waves that double the cell, at q = (0, 1/2, 0), is 37 cm⁻¹, moving the atoms mostly along c, with 57% of its kinetic energy on Se, 25% on O and 18% on Zn. Under 40 cm⁻¹ the fit can be off by tens of cm⁻¹, and can hide a weak instability.", "A separate calculation of its harmonic spectrum, by frozen waves, found no imaginary mode at its own wavevectors."]}, "run_times": {"this_property": ["Drawing of randomly displaced supercells: 2 s on 4 vCPUs (AMD EPYC).", "r²SCAN single point, 50 runs: from 8 s (96 atoms, 2 k-points) to 1.9 min (160 atoms, 4 k-points) on 16 vCPUs (AMD EPYC), summing to 22 min.", "r²SCAN DFPT permittivity and Born charges with their ground state (32 atoms, 24 k-points, further k-points of its own for the field's response): 30 s on 16 vCPUs (AMD EPYC).", "phono3py and FourPhonon, phonon Boltzmann transport with three-phonon scattering and randomly sampled four-phonon processes, after a fit of force constants to given forces (32 atoms, 147 three-phonon q-points): 6.0 min on 16 vCPUs (AMD EPYC).", "Together these used 7.6 vCPU-hours."]}}